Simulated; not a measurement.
{"formula": "FeMoO4", "space_group": "C2/m", "property": "orbital make-up of the electronic states", "method": {"name": "r²SCAN+U (U = 2.5 eV on Fe and 2.7 eV on Mo), with Löwdin's projections of the states", "program": "our DFT code", "known_error": "In our tests on eleven compounds of Cr to Ni, VASP's U, which acts on other orbitals than our DFT code's, gave the d states 1 to 9 points more of the valence edge, in one made the lowest empty state another band's, and moved the d states' centre up by up to 0.4 eV and the anion's p down by up to 0.6 in the five where those were compared, while another choice of orbitals often changes a share by 10 to 60% of itself."}, "notes": ["Our DFT code projects the states on free atoms' orbitals, made orthogonal by Löwdin's method, and our own script averages over energy, so counts and shares are approximate.", "A shell's centre is the mean energy of the middle 80% of its filled states, over all its element's atoms, and its marks are the means around their 10% and 90% points. Its count includes its share of the bonds, so a formally empty shell has one too.", "What a shell has below the lowest energy that is counted, as in the 2s bands of N, O and F, is left out, so its count can be short.", "Energies are from the valence-band top, and states are counted down to −12 eV. A shell may have gaps between its marks, so its centre is a mean and needn't be a level. Weight in a distant band can pull a mark far out, and the centre too.", "The U lowers the filled states of the shell that it acts on and raises the empty ones, so these figures depend on its size.", "The shares of the highest filled and the lowest empty state are means over any states that are degenerate with them. Those within 0.3 eV can differ, since a flatter band nearby can outweigh that state.", "The rest of the states lies in shells that aren't named, such as most elements' outer s, or in no orbital, as between the atoms. Most metals' empty p shells aren't projected on, so their neighbours' counts and shares take in part of that weight.", "The remaining notes are on the crystal's structure and ground state.", "In our tests on oxides, the gap in r²SCAN with a U missed measured ones by 0.5 eV on average, and was about as often too wide as too narrow.", "r²SCAN+U can choose the wrong magnetic order, or give one to a crystal that really has none."], "caution": "The crystal's structure or ground state is in some doubt; see the notes after the results.", "structure": {"cell": {"a": 10.35, "b": 9.374, "c": 7.111, "beta": 106.38}, "sites": [["Fe", "4g", 0, 0.1822, 0], ["Fe", "4i", 0.2042, 0, 0.3569], ["Mo", "4h", 0, 0.2483, 0.5], ["Mo", "4i", 0.2669, 0, 0.8995], ["O", "4i", 0.1406, 0, 0.0371], ["O", "4i", 0.1934, 0, 0.6436], ["O", "8j", 0.0428, 0.153, 0.3041], ["O", "8j", 0.1365, 0.3461, 0.0367], ["O", "8j", 0.139, 0.3549, 0.6068]], "relaxed_in": "r²SCAN+U (U = 2.5 eV on Fe and 2.7 eV on Mo)", "starting_structure": "a calculated one from the Materials Project"}, "values": {"filled_shells": {"Fe 3d": {"electrons_per_atom": 6.1, "centre_eV": -3.55, "lower_mark_eV": -6.5, "upper_mark_eV": -0.5}, "Mo 4d": {"electrons_per_atom": 3.4, "centre_eV": -5.78, "lower_mark_eV": -6.9, "upper_mark_eV": -3.8}, "O 2p": {"electrons_per_atom": 4.9, "centre_eV": -4.32, "lower_mark_eV": -6.6, "upper_mark_eV": -2.3}}, "shares_within_0.3_eV_of_the_valence_band_top_percent": {"Fe 3d": 87, "O 2p": 8, "Mo 4d": 3, "the rest": 1}, "shares_within_0.3_eV_of_the_conduction_band_bottom_percent": {"Mo 4d": 51, "O 2p": 28, "Fe 3d": 13, "the rest": 8}, "shares_of_the_highest_filled_state_percent": {"Fe 3d": 89, "O 2p": 9, "Mo 4d": 1, "the rest": 1}, "shares_of_the_lowest_empty_state_percent": {"Mo 4d": 51, "O 2p": 26, "Fe 3d": 16, "the rest": 7}}, "ground_state": {"method": "r²SCAN+U", "program": "our DFT code", "energy_above_hull_meV_per_atom": 19, "magnetic_order": "antiferromagnetic"}, "notes_on_the_results": {"notes": ["The remaining notes are on the crystal's structure and ground state.", "Another structure of this formula, one built by analogy with a form of MnMoO₄, in space group P2/c, lies 11 meV per atom below the crystal.", "The electrons with a U may settle in several states, and this is the lowest that a search found in this cell."]}, "run_times": {"this_property": ["Our DFT code, r²SCAN+U single point with density of states (48 atoms, 48 k-points, 294-point k-mesh for the density of states, spin-polarised): 3.5 min on 16 vCPUs (AMD EPYC)."]}}